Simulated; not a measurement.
{"step": "RuO(tmm)* → Ru(tmm)* + O*", "abbreviations": {"tmm": "trimethylenemethane, C4H6"}, "face": "Ru(10-11)", "about": "Part of a network of reactions for the thermal atomic layer deposition of Ru on itself. The slab was cut from the crystal at rev-vdW-DF2's lattice (a = 2.711, c = 4.276 Å), and is 6.5 Å thick, with its lowest 50% of atoms held. In rev-vdW-DF2 its surface energy is 10% above that of the lowest face that was tried, (0001). In rev-vdW-DF2's tests of this slab with Cl, CO and an adatom, a finer k-mesh than the energies' moved an energy of adsorption by up to 0.02 eV (1.0%), a wider cell (where the site was the same) by 0.008 eV (0.4%), and more held layers by 0.09 eV (4.8%), where the percentages are of those energies' mean size.", "method": "Plane-wave PAW DFT in our DFT code. rev-vdW-DF2 made the structures and vibrations, from starts that learned potentials proposed, and r²SCAN+rVV10, optB88-vdW and RPBE are single points on those structures. optB88-vdW is close kin to rev-vdW-DF2, so their agreement shows little, and RPBE has no dispersion, so it binds large fragments too weakly. A star marks what is adsorbed. Each fragment is alone in its cell on a clean face, where a film that grows is crowded and rough. Energies are electronic, with no zero-point energy unless they say so. The slab is Ru56, with its lowest 28 atoms held, in a cell of 0.93 nm² by 25 Å, with a dipole correction. Its k-mesh is 2×2 shifted for structures and 3×3 for energies, which are extrapolated from a Gaussian smearing of 0.2 eV. Each energy had a search for lower electronic states. rev-vdW-DF2's also tested for a magnet, and the other methods have spin only where it found one. Wavenumbers are with the slab held still, so by the reduced mass the stretch of a bond to one of its atoms is too low, by up to about half where that atom is much the lighter. Reactants and products are each at their lowest found, and apart, from runs that aren't among those timed here. Atoms count as bonded within 1.22 times the sum of their covalent radii plus 0.1 Å, and hollows of different stacking aren't told apart.", "search": "The learned potential PET-MAD began 18 scans and 40 guesses with the bonds half made, and refined the lowest, which it also tried at 24 other places. Another learned potential climbed from 32 copies of the lowest tops. DFT tried 4 of the lowest paths, and a lower one may exist. Moves between sites and conformers are taken to be faster than the step. One calculator jumped between all these structures, which is the likely cause of any warning on its trajectory's energy.", "known_errors": ["Against 15 barriers of small molecules on Ru, Rh, Ir and NiAl, derived from measurements (three are those of functionals that match molecular beams, one of them RPBE), the mean absolute error was 0.41 eV (46% of the mean size) in rev-vdW-DF2, 0.50 (55%) in r²SCAN+rVV10, 0.35 (39%) in optB88-vdW and 0.16 (18%) in RPBE. On average rev-vdW-DF2 put the 7 from the gas 0.56 eV (77%) too low, the 5 splittings on the surface 0.29 eV (31%) too low and the 3 recombinations 0.28 eV (22%) too high. In rev-vdW-DF2, 29 differences between them of over 0.2 eV (0.87 on average) were 58% off, and 86% had the right sign. So rev-vdW-DF2 missed our pass mark (0.2 eV and 25%, with differences under 50% off and 85% right in sign). RPBE met it. Trends between faces are barely tested. No measured case had a halogen, a precursor or a large ligand, or was on Mo or a silicide.", "In all 26 whole reactions that were checked against tabulated enthalpies (of metal halides, carbonyls and RuO₄), all four methods put the way from the gaseous precursor to the film too far uphill, by a mean 1.6 to 1.9 eV a molecule (47% to 57% of the mean size). Their spread doesn't show this error, and how it's shared among the steps is unknown.", "A random 162 steps were searched again on PET-MAD alone, about three times as hard and from another seed. In rev-vdW-DF2 its top was over 0.1 eV lower (about 14% of a typical barrier) in 24, and that much higher in 11. Only 10 of the lower ones were converged saddles that lead to the products, and those were at most 0.5 eV lower.", "As a test of the program alone, VASP made r²SCAN+rVV10 single points on the same structures for 1099 steps of smaller fragments without spin. Its barriers differed from our DFT code's by a mean 0.004 eV (0.6% of their mean size), and by at most 0.03."], "outcome": "The top is a saddle that was converged on DFT's forces, with a negative curvature along its mode. DFT relaxations from its two sides gave the structures before and after it. Those could stop at 0.05 eV/Å, so either may be a shelf and no true minimum.", "top_above_the_reactants_eV": {"rev-vdW-DF2": 0.54, "r²SCAN+rVV10": 0.58, "optB88-vdW": 0.57, "RPBE": 0.53, "range": "0.05 eV, 9% of their mean size (0.04 eV without RPBE)"}, "reaction_energy_eV": {"rev-vdW-DF2": -0.12, "r²SCAN+rVV10": -0.14, "optB88-vdW": -0.12, "RPBE": -0.19, "range": "0.07 eV, 49% of their mean size (0.02 eV without RPBE)", "signs": "agree"}, "rates": {"about": "By transition-state theory, at kT/h over the highest in free energy of the top and the two sides, with no tunnelling, diffusion or count of equivalent paths. Where two fragments meet, a constant is per site, and is to be multiplied by both coverages. The adsorbate's atoms vibrate harmonically on a rigid slab, with imaginary modes and those under 50 cm⁻¹ raised to that, which understates the entropy of what is loosely bound.", "°C": [200, 300, 400], "forward": {"rev-vdW-DF2_zero_point_change_to_the_top_eV": -0.03, "rev-vdW-DF2_prefactor_over_the_top_at_300_°C_per_s": "5.2e+12", "log10_rate_constant_per_s": {"rev-vdW-DF2": [7.2, 8.2, 8.9], "r²SCAN+rVV10": [6.9, 7.9, 8.6], "optB88-vdW": [7.0, 8.0, 8.7], "RPBE": [7.4, 8.3, 9.0], "range": [0.5, 0.4, 0.4], "range_without_RPBE": [0.3, 0.3, 0.3]}}, "backward": {"rev-vdW-DF2_zero_point_change_to_the_top_eV": -0.04, "rev-vdW-DF2_prefactor_over_the_top_at_300_°C_per_s": "4.1e+12", "log10_rate_constant_per_s": {"rev-vdW-DF2": [6.0, 7.1, 8.0], "r²SCAN+rVV10": [5.4, 6.7, 7.6], "optB88-vdW": [5.7, 6.9, 7.8], "RPBE": [5.3, 6.6, 7.5], "range": [0.7, 0.5, 0.5], "range_without_RPBE": [0.6, 0.4, 0.4]}}}, "in_rev-vdW-DF2": {"apart": {"RuO(tmm)*": "Ru to 4 Ru; C to 1 Ru; C to 2 Ru (×2); O to 2 Ru", "Ru(tmm)*": "Ru to 4 Ru; C to 1 Ru (×2); C to 2 Ru", "O*": "O to 3 Ru"}, "along_the_path": {"before": {"eV_against_the_top_on_the_structures_mesh": -0.25, "parting_Ru1–O12_Å": 1.96, "bonded": "Ru to 4 Ru; C to 2 Ru (×2); H to 1 Ru; C to 1 Ru; O to 2 Ru"}, "top": {"eV_against_the_top_on_the_structures_mesh": 0.0, "parting_Ru1–O12_Å": 2.28, "bonded": "Ru to 4 Ru; C to 2 Ru; H to 1 Ru; C to 1 Ru; O to 2 Ru"}, "after": {"eV_against_the_top_on_the_structures_mesh": -0.14, "parting_Ru1–O12_Å": 2.9, "bonded": "Ru to 4 Ru; C to 2 Ru; H to 1 Ru; C to 1 Ru; O to 3 Ru"}}, "at_the_top": {"bonds_to_the_slab_Å": {"Ru1–Ru(s)": [2.5, 2.5, 2.54, 2.6], "C2–Ru(s)": [2.18, 2.4], "H3–Ru(s)": [1.96], "C9–Ru(s)": [2.15], "O12–Ru(s)": [2.01, 2.01]}, "own_bonds_Å": {"C2–H3": 1.16, "Ru1–C5": 2.21, "C2–C5": 1.5, "Ru1–C6": 2.13, "C5–C6": 1.44, "C5–C9": 1.48, "Ru1–O12": 2.28}, "bader_charge_e": -1.06, "bader_charges_e": {"Ru1": 0.35, "C2": -0.24, "C5": -0.08, "C6": -0.16, "C9": -0.17, "O12": -0.89}, "work_function_eV": {"clean": 5.2, "with_it": 4.53}, "d_band_centre_of_the_bonded_atoms_when_clean_eV": -1.38, "largest_move_of_a_slab_atom_Å": 0.19, "wavenumbers_cm-1": "110i 88 111 153 168 178 196 330 361 374 404 444 466 502 552 604 656 667 791 853 925 955 979 1013 1104 1235 1281 1365 1392 1416 2325 2843 2968 2993 3012 3074", "structure_Å": "Ru1 0.00 0.00 1.50; C2 -2.82 0.68 1.81; H3 -3.90 0.27 1.69; H4 -2.97 1.58 2.42; C5 -1.97 -0.38 2.44; C6 -0.96 -0.06 3.41; H7 -0.96 0.94 3.86; H8 -0.57 -0.85 4.05; C9 -2.33 -1.77 2.09; H10 -1.79 -2.54 2.66; H11 -3.42 -1.96 2.11; O12 2.06 0.96 1.38; Ru(s) 1.02 1.43 -0.28; Ru(s) 1.02 -1.45 -0.26; Ru(s) -1.63 1.38 0.12; Ru(s) -1.57 -1.52 0.10; Ru(s) -3.85 0.00 -0.25; Ru(s) 3.22 0.01 0.04"}}, "run_times": ["a search for a fragment's poses with the learned potential PET-MAD (68 atoms): 741 s on 16 vCPUs (Intel Xeon).", "a search for a step's saddles with the learned potential PET-MAD (68 atoms): 612 s on 16 vCPUs (AMD EPYC).", "rev-vdW-DF2 search for a saddle and its ends in our DFT code, with the learned potential PET-MAD choosing the steps, 2 runs (68 atoms): 352 to 854 s each on 16 vCPUs (AMD EPYC).", "rev-vdW-DF2 relaxation of a slab in our DFT code (56 atoms): 27 s on 16 vCPUs (AMD EPYC).", "rev-vdW-DF2 single point on a slab in our DFT code, with a search for lower electronic states, 3 runs (56 to 68 atoms): 19 to 446 s each on 16 vCPUs (AMD EPYC, Intel Xeon).", "r²SCAN+rVV10 single point on a slab in our DFT code, with a search for lower electronic states, 2 runs (56 to 68 atoms): 107 to 170 s each on 16 vCPUs (AMD EPYC).", "optB88-vdW single point on a slab in our DFT code, with a search for lower electronic states, 2 runs (56 to 68 atoms): 67 to 68 s each on 16 vCPUs (AMD EPYC, Intel Xeon).", "RPBE single point on a slab in our DFT code, with a search for lower electronic states, 2 runs (56 to 68 atoms): 29 to 33 s each on 16 vCPUs (AMD EPYC).", "searches for saddles and their ends with a learned potential, and not DFT (68 atoms): 28 s on one shared H100.", "rev-vdW-DF2 force constants of an adsorbate by finite differences in our DFT code, 2 runs (68 atoms): 760 to 892 s each on 16 vCPUs (Intel Xeon)."]}